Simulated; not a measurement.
{"formula": "LuCuO2", "space_group": "P6_3/mmc", "property": "Seebeck coefficient against doping and temperature", "of": {"carriers": "electrons"}, "method": {"name": "Boltzmann equation at a constant relaxation time, on HSE06's bands with spin–orbit coupling, as our own script fitted them to its levels and r²SCAN's", "program": "Our DFT code and BoltzTraP2 26.3.1", "known_error": "In our only tests with gaps over 1 eV in r²SCAN, on three oxides and TiCoSb, whose gaps reach 2.2 eV, it fell short of all 14 measured coefficients, typically by a third. Our checks add no k-points between the lines that a note describes, so a value can occasionally be off by several times what they show, above all where many bands cross near an edge, as in a supercell."}, "notes": ["Each mass is that of one parabolic band with as many electrons and the same conductivity or Seebeck coefficient.", "The values without an axis are for grains of all orientations side by side.", "While one sign of carrier conducts, the coefficient depends on how the relaxation time changes with energy, and not on its length. The second set of values has scattering in proportion to the density of states, which in doped crystals missed measurements by more, nearly always falling short, and sometimes had the wrong sign.", "Doping only moves the Fermi level in the static crystal's bands, which is crude at 10²¹ per cm³. Phonon drag and polarons are left out, and whether the crystal can be so doped or so heated isn't calculated.", "The remaining notes are on the crystal's structure and ground state.", "r²SCAN binds monovalent Cu in oxides too weakly against divalent Cu and the metal, by about 0.1 eV for each Cu atom in our test against measurement. So it makes Cu₂O unstable against CuO and Cu, though the real one is stable.", "r²SCAN puts Cu's and Ag's filled d levels too high, so such a compound's gap is typically 0.8 to 1.5 eV too narrow, and can close."], "caution": "Some of these results are doubtful; see the notes after them.", "values": {"net_doping_per_cm3": [1e+18, 1e+19, 1e+20, 1e+21], "seebeck_coefficient_microvolt_per_K": {"300 K": [-462, -271, -135, -57], "600 K": [-613, -417, -241, -107], "900 K": [-697, -499, -309, -147]}, "seebeck_coefficient_with_scattering_by_density_of_states_microvolt_per_K": {"300 K": [-395, -202, -41, null], "600 K": [-495, -299, -122, -42], "900 K": [-572, -375, -188, -63]}, "seebeck_coefficient_by_axis_microvolt_per_K": {"a": {"300 K": [-465, -274, -143, -57], "600 K": [-621, -425, -248, -106], "900 K": [-701, -503, -312, -144]}, "c": {"300 K": [-458, null, null, null], "600 K": [-602, -407, -231, null], "900 K": [-692, -494, -305, null]}}, "conductivity_over_relaxation_time_1e18_per_ohm_m_s": {"300 K": [0.041, 0.4, 3.8, 32], "600 K": [0.037, 0.37, 3.5, 30], "900 K": [0.033, 0.33, 3.2, 28]}, "conductivity_over_relaxation_time_by_axis_1e18_per_ohm_m_s": {"a": {"300 K": [0.033, 0.33, 3.2, 29], "600 K": [0.031, 0.31, 3.1, 28], "900 K": [0.029, 0.28, 2.8, 25]}, "c": {"300 K": [0.057, null, 5.1, 37], "600 K": [0.048, 0.48, 4.5, 36], "900 K": [0.041, 0.41, 4.0, null]}}, "fermi_level_above_the_conduction_band_bottom_eV": {"300 K": [-0.07, 0.0, 0.09, 0.26], "600 K": [-0.21, -0.09, 0.04, 0.24], "900 K": [-0.39, -0.21, -0.02, 0.21]}, "conductivity_mass_in_electron_masses": {"300 K": [0.69, 0.7, 0.73, 0.88], "600 K": [0.77, 0.77, 0.79, 0.93], "900 K": [0.86, 0.87, 0.88, 1.0]}, "seebeck_mass_in_electron_masses": {"300 K": [0.78, 0.8, 1.1, 1.9], "600 K": [1.3, 1.3, 1.5, 1.9], "900 K": [1.6, 1.6, 1.7, 2.0]}, "highest_power_factor_over_relaxation_time_1e10_W_per_m_K2_s": {"300 K": null, "600 K": 35, "900 K": 60}, "doping_at_that_power_factor_per_cm3": {"300 K": null, "600 K": 8e+20, "900 K": 1e+21}, "seebeck_coefficient_at_that_power_factor_microvolt_per_K": {"300 K": null, "600 K": -118, "900 K": -147}, "with_a_coefficient_of_at_least_100_microvolt_per_K": {"highest_power_factor_over_relaxation_time_1e10_W_per_m_K2_s": {"300 K": 11}, "doping_at_that_power_factor_per_cm3": {"300 K": 3e+20}, "seebeck_coefficient_at_that_power_factor_microvolt_per_K": {"300 K": -101}}, "gap_of_these_bands_eV": 3.89}, "structure": {"cell": {"a": 3.427, "c": 11.379}, "sites": [["Lu", "2a", 0, 0, 0], ["Cu", "2c", "1/3", "2/3", 0.25], ["O", "4f", "1/3", "2/3", 0.0905]], "relaxed_in": "r²SCAN", "starting_structure": "a calculated one from the Alexandria database"}, "ground_state": {"method": "r²SCAN", "program": "our DFT code", "energy_above_hull_meV_per_atom": 31, "magnetic_order": "none"}, "notes_on_the_results": {"notes": ["The bands are r²SCAN's, corrected by a fit to HSE06's own levels at 52 k-points. Near the edges the fit misses a point that is left out of it by about 7 meV, on average.", "The bands have a gap of 3.89 eV, against a gap of 2.74 eV in r²SCAN with spin–orbit coupling.", "Within 0.3 eV of their bottom, the conduction bands have minima at Γ (one valley) and at M (3 valleys, 0.12 eV higher). Valleys with a barrier of under 15 meV between them count as one. Where two bands cross, the interpolation can make the crossing look like a valley.", "The sums count the calculated bands' states within 1.2 eV of the band edges, with BoltzTraP2's limit on the Fermi function's argument (fd._FD_XMAX) set to 60. For the second set, our script finds the mean squared velocity at each energy in bins of 0.005 meV, on up to eight randomly shifted k-meshes.", "BoltzTraP2 interpolated the bands from 297 k-points that symmetry leaves distinct, and misses further points near the edges by about 1 meV. The crystal's lattice planes lie up to 11.4 Å apart, so each k-point near a band edge was put on a line of 16 across the zone, at right angles to those planes. As a check, the sums were repeated with lines of half as many, and with a Fourier series that is smoother from one line to the next, each time with other random shifts. That changes the given tables of Seebeck coefficients and conductivities by 5% or less, with a coefficient's size taken as at least 86 μV/K and at most 500. Any that it changes by over 5%, or doesn't give, is null, as is an axis's coefficient wherever its conductivity is. So is any mass or power factor that rests on one, or itself changes by over 10%, or whose best doping isn't settled.", "The highest power factor is sought among the dopings of 10¹⁷ to 10²¹ per cm³ that give the coefficient the carriers' own sign, and leave the Fermi level within 0.5 eV of the gap. At 900 K it is still rising at one of those limits.", "The remaining notes are on the crystal's structure and ground state.", "An estimate puts this formula's other structure higher. It rests on a stored DFT result in VASP's r²SCAN, shifted by a fit to the scale of our DFT code's r²SCAN. Only the shift depends on a structure that a learned potential relaxed."]}, "run_times": {"this_property": ["Our DFT code, r²SCAN+SOC single point with band energies, 4 runs (8 atoms, 98 k-points): from 14 s (bands at 48 k-points) to 70 s (bands at 80 k-points) on 16 vCPUs, summing to 2.8 min.", "Our DFT code, r²SCAN+SOC single point with band energies, 2 runs (8 atoms, 98 k-points): 20 s (bands at 10 k-points) and 26 s (bands at 21 k-points) on 4 vCPUs (AMD EPYC).", "Gaussian-process model of a hybrid's correction to the bands, 4 runs: 1 to 2 s each on 4 vCPUs (Intel Xeon), summing to 6 s.", "Our DFT code, HSE06+SOC single point with band energies, 3 runs (8 atoms, 50 k-points, light settings): from 61 s (bands at 12 k-points) to 76 s (bands at 18 k-points) on 16 vCPUs (AMD EPYC), summing to 3.5 min.", "BoltzTraP2, band interpolation and Boltzmann transport, 3 runs (8 atoms, 7 bands): from 14 s (165 irreducible k-points) to 19 s (297 irreducible k-points) on 4 vCPUs (AMD EPYC), summing to 51 s.", "BoltzTraP2, band interpolation and search for valleys (8 atoms, 7 bands, 142 irreducible k-points): 3 s on 4 vCPUs (AMD EPYC).", "Together these used 1.8 vCPU-hours."]}}